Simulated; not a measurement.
{"formula": "Mg4Te3Se", "space_group": "R3m", "property": "infrared spectrum", "method": {"name": "r²SCAN+rVV10, from the harmonic vibrations at Γ and the Born charges, with the response to a field in r²SCAN", "program": "dft", "known_error": "In our tests of r²SCAN on 200 measured infrared and Raman lines of 41 crystals, half of the frequencies were within 1.6% and nine in ten within 7%, soft ones worst, but no intensity was compared with a measurement."}, "notes": ["By symmetry, the optical modes are 7A1 + 7E, seen in both Raman and infrared spectra.", "Only a few kinds of bond are examined in naming a mode's motion, so it may also stretch others.", "The lines are at their harmonic, transverse frequencies. Stability away from Γ wasn't calculated. Intensities are areas, averaged over directions and for a mole of the formula as it's written. A relative one has the largest as 100. Brackets give the direction of the field that is absorbed. Only the main shares of the kinetic energy are given.", "The values leave out spin–orbit coupling.", "The remaining notes are on the crystal's structure and ground state.", "The gap in r²SCAN+rVV10 is typically 20 to 30% too narrow, by our tests.", "With spin–orbit coupling a gap in r²SCAN+rVV10 is usually too narrow, so it needn't be nearer the real one than the gap without."], "caution": "The crystal's structure or ground state is in some doubt; see the notes after the results.", "structure": {"cell": {"a": 4.46, "c": 43.801}, "sites": [["Mg", "3a", 0, 0, 0], ["Mg", "3a", 0, 0, 0.247], ["Mg", "3a", 0, 0, 0.4941], ["Mg", "3a", 0, 0, 0.741], ["Te", "3a", 0, 0, 0.1835], ["Te", "3a", 0, 0, 0.4305], ["Te", "3a", 0, 0, 0.9364], ["Se", "3a", 0, 0, 0.6824]], "relaxed_in": "r²SCAN+rVV10", "starting_structure": "a calculated one from the Alexandria database"}, "values": {"infrared_active_lines": 14, "strongest_line_cm-1": 252, "its_intensity_km_per_mol": 999, "total_intensity_km_per_mol": 2140, "highest_polar_longitudinal_frequency_cm-1": 320, "lines": [{"frequency_cm-1": 32, "symmetry": "E (⊥ c)", "relative_intensity": 0, "raman_active": true, "kinetic_energy": "Te 74%, Mg 17%"}, {"frequency_cm-1": 32, "symmetry": "E (⊥ c)", "relative_intensity": 0, "raman_active": true, "kinetic_energy": "Te 81%, Mg 16%"}, {"frequency_cm-1": 48, "symmetry": "E (⊥ c)", "relative_intensity": 0, "raman_active": true, "kinetic_energy": "Se 50%, Te 29%, Mg 21%"}, {"frequency_cm-1": 86, "symmetry": "A1 (∥ c)", "relative_intensity": 0, "raman_active": true, "kinetic_energy": "Te 88%"}, {"frequency_cm-1": 95, "symmetry": "A1 (∥ c)", "relative_intensity": 0, "raman_active": true, "kinetic_energy": "Te 61%, Se 27%"}, {"frequency_cm-1": 134, "symmetry": "A1 (∥ c)", "relative_intensity": 0, "raman_active": true, "kinetic_energy": "Te 55%, Se 41%"}, {"frequency_cm-1": 227, "symmetry": "E (⊥ c)", "relative_intensity": 35, "raman_active": true, "kinetic_energy": "Mg 76%, Se 24%", "motion": "stretches Mg–Se"}, {"frequency_cm-1": 249, "symmetry": "A1 (∥ c)", "relative_intensity": 66, "raman_active": true, "kinetic_energy": "Mg 84%"}, {"frequency_cm-1": 249, "symmetry": "E (⊥ c)", "relative_intensity": 0, "raman_active": true, "kinetic_energy": "Mg 84%, Te 16%"}, {"frequency_cm-1": 250, "symmetry": "E (⊥ c)", "relative_intensity": 6, "raman_active": true, "kinetic_energy": "Mg 84%, Te 16%"}, {"frequency_cm-1": 252, "symmetry": "E (⊥ c)", "relative_intensity": 100, "raman_active": true, "kinetic_energy": "Mg 84%, Te 15%"}, {"frequency_cm-1": 282, "symmetry": "A1 (∥ c)", "relative_intensity": 2, "raman_active": true, "kinetic_energy": "Mg 96%"}, {"frequency_cm-1": 290, "symmetry": "A1 (∥ c)", "relative_intensity": 0, "raman_active": true, "kinetic_energy": "Mg 91%"}, {"frequency_cm-1": 311, "symmetry": "A1 (∥ c)", "relative_intensity": 4, "raman_active": true, "kinetic_energy": "Mg 86%", "motion": "stretches Mg–Se"}]}, "ground_state": {"method": "r²SCAN+rVV10", "program": "dft", "energy_above_hull_meV_per_atom": 26, "magnetic_order": "none"}, "notes_on_the_results": {"notes": ["The Born charges, as means over directions and each element's atoms, are 1.90 for Mg, −1.86 for Te and −2.04 for Se.", "The remaining notes are on the crystal's structure and ground state.", "Another structure of this formula, one from the Materials Project in space group P-4m2, lies 7 meV per atom below the crystal."]}, "run_times": {"this_property": ["r²SCAN+rVV10 finite-difference Γ-point phonons with their ground state (8 atoms, 100 k-points): 70 s on 16 vCPUs (AMD EPYC).", "r²SCAN DFPT permittivity and Born charges with their ground state (8 atoms, 100 k-points, further k-points of its own for the field's response): 26 s on 16 vCPUs (AMD EPYC).", "Together these used 26 vCPU-minutes."]}}